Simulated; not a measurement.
{"material": "TiC on ZnO(10-10)", "family": "contacts to zinc oxide and gallium oxide", "design": {"semiconductor": "ZnO", "face": "(10-10)", "contact": "TiC"}, "name": "TiC on ZnO(10-10)", "semiconductor": "ZnO", "semiconductor_face": "(10-10)", "contact": "TiC", "contact_structure": "rock salt", "contact_space_group": "Fm-3m", "spin": "none, so any magnetic order is left out", "terminating_element": null, "segregated_element": null, "method": "Periodic cells of alternating semiconductor and contact, each with two interfaces and its own orientation of the contact, which takes the strain. The learned potential PET-MAD chose each cell's endings and arrangement. Our DFT code then relaxed all but the semiconductor's middle in r²SCAN (PAW, 480 eV). A barrier joins r²SCAN's Fermi level to the bulk's HSE06 band edges through the electrostatic potential in that middle, with spin–orbit coupling in the valence edge. It and the interface energy are means of the cell's two interfaces. The interface energy is against the bulk semiconductor and the strained contact, whose strain energy is the learned potential's, at the chemical potentials given, which are in the middle of any range that is left free, and against the pure element for any added atoms. That with no reservoir has each cell at the potentials that favour it least, of those that the two crystals allow. A relaxation has settled once its forces are under 0.12 eV/Å and the next step promises under 0.03 eV, or once they are under 0.35 eV/Å and two steps have gained under 0.03 eV.", "check_against_measurements": {"summary": "This method failed its comparison with measurements on such contacts. Against published electron barriers of 28 contacts on ZnO and β-Ga₂O₃, it was 0.57 eV off (root mean square), and 0.28 eV too low on average. The difference between two contacts was 0.75 eV off, which is worse than the 0.25 eV of predicting none, as it makes barriers vary with the metal far more than measured ones do. Compounds and interface energies are unchecked. That comparison came before the search was made to favour stoichiometric faces, and a rerun of most of its cases was still worse than predicting none. The calculated gaps of ZnO and β-Ga₂O₃ are only 2.50 and 4.19 eV, against a measured 3.35 (as quoted in Allen's thesis, University of Canterbury, 2008) and 4.88 (as quoted by Mock et al., Physical Review B 96, 245205, 2017), so hole barriers are probably too low. So these values are this method's, and aren't known to be a real contact's.", "properties": {}}, "notes": ["every interface is clean and at 0 K; the search lets the outer 3 to 4 Å of each crystal mix, which for a reactive metal can take up most or all of the contact, as that may be only 11 Å thick", "the search is short and can miss the lowest arrangement, and the barriers have no image lowering or band bending", "the k-mesh is shifted to leave out the zone's centre, so states at a band's very edge aren't sampled; a negative barrier means that the Fermi level lies in the band, and its size is rough", "VASP supplied the band edges' small steps from the k-mesh to the true extrema, and the spin–orbit shift", "in choosing the cells, any more or less O than a stoichiometric face has was priced at whichever end of the semiconductor's range of chemical potentials favours it least"], "caution": "Some of these results are doubtful; see the notes after them.", "electron_barrier_eV": -0.36, "hole_barrier_eV": 2.86, "hse06_band_gap_eV": 2.5, "interface_energy_J_per_m2": -2.99, "interface_energy_with_no_reservoir_J_per_m2": 0.82, "values_are": "means over the cells", "cells_without_a_result": 0, "barrier_standard_error_eV": 0.3, "barrier_standard_error_is": "from the difference between a cell's two interfaces", "chemical_potentials_against_the_elements_eV": {"Zn": -1.64, "O": -1.64, "Ti": -1.04, "C": -1.04}, "cells": [{"contact_face": "(111)", "contact_strains_percent": [5.8, -1.4], "area_angstrom2": 33.8, "formula": "C20O35Ti26Zn29", "electron_barrier_eV": -0.36, "hole_barrier_eV": 2.86, "interface_energy_J_per_m2": -2.99, "rough_electron_barriers_at_the_semiconductors_upper_and_lower_faces_from_the_field_in_its_middle_eV": [-0.66, -0.07], "k_mesh": [6, 6, 1], "largest_force_eV_per_angstrom": 0.065, "relaxation_settled": true, "thickest_mixed_layer_angstrom": 1.1, "contact_atoms": 46, "contact_atoms_over_3.6_angstrom_from_the_semiconductors": 27, "structure_from_the_learned_potential": {"lattice_angstrom": [[3.239, 5.226, 0.0], [-3.239, 5.226, 0.0], [-1.607, 2.091, 36.854]], "species": ["Ti", "Ti", "Ti", "Ti", "C", "C", "C", "C", "Ti", "Ti", "Ti", "Ti", "O", "O", "O", "Ti", "Zn", "Zn", "O", "O", "O", "Zn", "O", "Zn", "O", "Zn", "Zn", "O", "O", "O", "Zn", "Zn", "Zn", "O", "Zn", "O", "Zn", "O", "Zn", "O", "Zn", "O", "Zn", "O", "Zn", "O", "Zn", "O", "Zn", "O", "Zn", "O", "Zn", "O", "Zn", "O", "Zn", "O", "Zn", "O", "Zn", "O", "Zn", "O", "Zn", "Zn", "O", "O", "O", "O", "Zn", "Zn", "Zn", "Ti", "O", "O", "O", "O", "Ti", "Ti", "Ti", "Ti", "C", "C", "C", "C", "Ti", "Ti", "Ti", "Ti", "C", "C", "C", "C", "Ti", "Ti", "Ti", "Ti", "C", "C", "C", "C", "Ti", "Ti", "Ti", "Ti", "C", "C", "C", "C"], "cartesian_positions_angstrom": [[0.001, 3.525, -15.92], [1.604, 6.141, -15.888], [-1.605, 6.14, -15.889], [-0.001, 8.745, -15.866], [-0.001, 7.012, -14.599], [-0.0, 1.746, -14.588], [1.653, 4.423, -14.544], [-1.655, 4.422, -14.544], [1.493, 2.68, -13.467], [-0.002, 5.28, -13.458], [-1.499, 2.681, -13.465], [0.0, 10.512, -13.447], [-0.002, 3.511, -12.398], [1.42, 6.224, -12.126], [-1.429, 6.225, -12.129], [-0.004, 7.43, -11.309], [1.689, 4.991, -10.422], [-1.696, 4.991, -10.42], [1.388, 8.242, -10.137], [-1.392, 8.242, -10.136], [-0.004, 5.69, -9.535], [-0.003, 2.49, -9.508], [-0.003, 0.515, -9.44], [-0.002, 7.585, -8.804], [0.0, 3.135, -7.59], [-0.002, 5.094, -7.507], [-0.001, 10.467, -7.504], [0.0, 8.511, -7.212], [1.592, 5.826, -6.601], [-1.594, 5.826, -6.6], [1.547, 2.576, -6.47], [-1.547, 2.575, -6.471], [1.618, 5.236, -4.664], [1.606, 3.258, -4.663], [-1.618, 5.236, -4.664], [-1.606, 3.258, -4.663], [0.0, 2.62, -3.74], [0.0, 0.64, -3.74], [0.0, 7.846, -3.74], [0.0, 5.866, -3.74], [0.0, 0.008, -1.87], [0.0, 8.479, -1.87], [0.0, 5.233, -1.87], [0.0, 3.253, -1.87], [1.619, 2.62, -0.935], [-1.619, 5.866, -0.935], [-1.619, 2.62, -0.935], [1.619, 5.866, -0.935], [-1.619, 5.233, 0.935], [-1.619, 3.253, 0.935], [1.619, 5.233, 0.935], [1.619, 3.253, 0.935], [0.0, 7.846, 1.87], [0.0, 5.866, 1.87], [0.0, 2.62, 1.87], [0.0, 0.64, 1.87], [0.0, 5.233, 3.74], [0.0, 3.253, 3.74], [0.0, 0.008, 3.74], [0.0, 8.479, 3.74], [-1.618, 2.63, 4.666], [1.624, 5.88, 4.655], [1.617, 2.63, 4.667], [-1.624, 5.881, 4.655], [-1.611, 5.139, 6.41], [1.616, 5.141, 6.411], [1.61, 3.182, 6.669], [-1.609, 3.181, 6.67], [0.001, 5.822, 7.314], [0.003, 0.592, 7.403], [-0.0, 7.746, 7.565], [0.0, 2.556, 7.643], [0.01, 4.858, 8.929], [0.011, 10.203, 9.089], [0.008, 3.074, 9.74], [0.011, 8.38, 9.756], [1.626, 5.629, 9.886], [-1.606, 5.632, 9.887], [0.012, 1.331, 11.138], [0.008, 6.584, 11.184], [-1.606, 3.901, 11.201], [1.629, 3.903, 11.203], [0.012, 4.789, 12.246], [0.012, 10.013, 12.25], [1.612, 7.397, 12.268], [-1.589, 7.397, 12.268], [0.011, 3.033, 13.55], [1.631, 5.654, 13.571], [-1.61, 5.654, 13.571], [0.011, 8.275, 13.584], [1.63, 3.9, 14.785], [0.012, 6.511, 14.783], [0.012, 1.285, 14.775], [-1.606, 3.9, 14.785], [1.632, 7.381, 16.024], [0.013, 9.995, 16.028], [0.011, 4.766, 16.023], [-1.608, 7.381, 16.025], [0.012, 3.019, 17.269], [-1.608, 5.631, 17.267], [1.632, 5.632, 17.269], [0.011, 8.245, 17.27], [0.018, 6.5, 18.503], [1.632, 3.889, 18.504], [-1.607, 3.883, 18.5], [0.006, 1.274, 18.502], [1.631, 7.366, 19.759], [0.015, 9.983, 19.765], [0.009, 4.758, 19.765], [-1.607, 7.361, 19.754]]}, "structure_relaxed_in_r2scan": {"lattice_angstrom": [[3.239, 5.226, 0.0], [-3.239, 5.226, 0.0], [-1.609, 2.053, 36.828]], "species": ["Ti", "Ti", "Ti", "Ti", "C", "C", "C", "C", "Ti", "Ti", "Ti", "Ti", "O", "O", "O", "Ti", "Zn", "Zn", "O", "O", "O", "Zn", "O", "Zn", "O", "Zn", "Zn", "O", "O", "O", "Zn", "Zn", "Zn", "O", "Zn", "O", "Zn", "O", "Zn", "O", "Zn", "O", "Zn", "O", "Zn", "O", "Zn", "O", "Zn", "O", "Zn", "O", "Zn", "O", "Zn", "O", "Zn", "O", "Zn", "O", "Zn", "O", "Zn", "O", "Zn", "Zn", "O", "O", "O", "O", "Zn", "Zn", "Zn", "Ti", "O", "O", "O", "O", "Ti", "Ti", "Ti", "Ti", "C", "C", "C", "C", "Ti", "Ti", "Ti", "Ti", "C", "C", "C", "C", "Ti", "Ti", "Ti", "Ti", "C", "C", "C", "C", "Ti", "Ti", "Ti", "Ti", "C", "C", "C", "C"], "cartesian_positions_angstrom": [[-0.0, 3.552, -15.89], [1.61, 6.159, -15.862], [-1.611, 6.16, -15.861], [-0.001, 8.771, -15.828], [-0.002, 7.055, -14.545], [-0.001, 1.786, -14.559], [1.644, 4.442, -14.522], [-1.645, 4.442, -14.522], [1.498, 2.679, -13.436], [-0.001, 5.25, -13.453], [-1.499, 2.678, -13.437], [-0.0, 10.571, -13.403], [-0.002, 3.55, -12.382], [1.433, 6.21, -12.125], [-1.436, 6.209, -12.125], [-0.002, 7.404, -11.311], [1.71, 4.982, -10.461], [-1.712, 4.983, -10.46], [1.394, 8.258, -10.114], [-1.397, 8.258, -10.113], [-0.001, 5.698, -9.539], [-0.002, 2.503, -9.543], [-0.002, 0.529, -9.45], [-0.001, 7.609, -8.811], [-0.001, 3.143, -7.581], [-0.001, 5.102, -7.559], [-0.001, 10.483, -7.535], [-0.001, 8.524, -7.202], [1.587, 5.832, -6.605], [-1.588, 5.832, -6.606], [1.547, 2.584, -6.477], [-1.548, 2.584, -6.477], [1.617, 5.239, -4.688], [1.606, 3.26, -4.654], [-1.617, 5.239, -4.688], [-1.606, 3.26, -4.654], [0.0, 2.62, -3.74], [0.0, 0.64, -3.74], [0.0, 7.846, -3.74], [0.0, 5.866, -3.74], [0.0, 0.008, -1.87], [0.0, 8.479, -1.87], [0.0, 5.233, -1.87], [0.0, 3.253, -1.87], [1.619, 2.62, -0.935], [-1.619, 5.866, -0.935], [-1.619, 2.62, -0.935], [1.619, 5.866, -0.935], [-1.619, 5.233, 0.935], [-1.619, 3.253, 0.935], [1.619, 5.233, 0.935], [1.619, 3.253, 0.935], [0.0, 7.846, 1.87], [0.0, 5.866, 1.87], [0.0, 2.62, 1.87], [0.0, 0.64, 1.87], [0.0, 5.233, 3.74], [0.0, 3.253, 3.74], [0.0, 0.008, 3.74], [0.0, 8.479, 3.74], [-1.618, 2.642, 4.688], [1.625, 5.891, 4.642], [1.618, 2.641, 4.688], [-1.625, 5.89, 4.642], [-1.612, 5.203, 6.431], [1.619, 5.203, 6.431], [1.601, 3.235, 6.641], [-1.596, 3.235, 6.643], [0.003, 5.893, 7.335], [0.003, 0.63, 7.437], [0.002, 7.831, 7.564], [0.003, 2.575, 7.597], [0.009, 4.818, 8.906], [0.007, 10.172, 9.132], [0.007, 3.071, 9.88], [0.007, 8.379, 9.893], [1.587, 5.572, 9.916], [-1.571, 5.571, 9.914], [0.008, 1.307, 11.171], [0.008, 6.542, 11.229], [-1.594, 3.863, 11.266], [1.609, 3.863, 11.267], [0.008, 4.768, 12.312], [0.008, 9.986, 12.301], [1.604, 7.365, 12.32], [-1.587, 7.365, 12.32], [0.008, 3.011, 13.614], [1.63, 5.643, 13.636], [-1.613, 5.644, 13.637], [0.009, 8.256, 13.639], [1.628, 3.887, 14.825], [0.009, 6.495, 14.82], [0.008, 1.27, 14.818], [-1.612, 3.884, 14.824], [1.631, 7.376, 16.072], [0.007, 9.986, 16.07], [0.01, 4.756, 16.061], [-1.613, 7.374, 16.076], [0.008, 3.01, 17.299], [-1.612, 5.627, 17.302], [1.63, 5.624, 17.305], [0.01, 8.234, 17.3], [0.011, 6.486, 18.519], [1.628, 3.882, 18.527], [-1.61, 3.87, 18.522], [0.007, 1.26, 18.522], [1.628, 7.368, 19.782], [0.007, 9.976, 19.782], [0.012, 4.749, 19.782], [-1.61, 7.357, 19.785]]}}], "notes_on_the_results": {"notes": ["in cell 1 one or more of the contact's atoms have at least four O neighbours, as in their oxide, which the mixed layer's thickness can miss; the barrier is that of this reacted interface", "in cell 1 the two interfaces together hold much more O than the semiconductor's formula gives, as the search could add and remove atoms; a real contact with less O to draw on could have another barrier", "at electron barriers under 0.37 eV the Fermi level is inside r²SCAN's own conduction band, whose electrons may hold the barrier up", "a negative interface energy may mean that the two crystals gain by reacting, or may come from where a free chemical potential was put in its range. The barrier is that of the arrangements found, and another search could give a different one", "the search could add or remove atoms at the chemical potentials given, as if from a reservoir, and the interface energy includes what that gained; had the two crystals been their only source, with pure elements left over, the same cells would give 0.82 J/m², or less if those elements reacted in turn"]}, "run_times": ["structure search with the learned potential PET-MAD (110 atoms): 455 s on 16 vCPUs (AMD EPYC).", "r²SCAN relaxation in our DFT code (110 atoms): 117 s on 16 vCPUs (Intel Xeon).", "r²SCAN single point in our DFT code (110 atoms): 301 s on 16 vCPUs (AMD EPYC)."]}